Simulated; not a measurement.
{"formula": "ErPdAs", "space_group": "Pnma", "property": "band gap", "method": {"name": "HSE06, without phonons or spin–orbit coupling", "program": "our DFT code", "known_error": "In our tests HSE06 closed several narrow gaps, of up to 0.3 eV, and an optical one of 0.75 eV. A zero can also be false where the real crystal has a lower symmetry."}, "notes": ["The remaining notes are on the crystal's structure and ground state.", "Er is calculated as trivalent, with its 4f electrons held in the core, so their moment and levels are left out. Its PAW file is pslibrary's, regenerated with an added f projector that was set by agreement with VASP."], "caution": "The crystal's structure or ground state is in some doubt; see the notes after the results.", "values": {"band_gap_eV": 0.0}, "structure": {"cell": {"a": 6.998, "b": 4.072, "c": 7.88}, "sites": [["Er", "4c", 0.0338, 0.25, 0.1926], ["Pd", "4c", 0.1408, 0.25, 0.5632], ["As", "4c", 0.2441, 0.25, 0.8794]], "relaxed_in": "r²SCAN", "starting_structure": "a calculated one from the Materials Project"}, "ground_state": {"method": "r²SCAN", "program": "our DFT code", "energy_above_hull_meV_per_atom": 3, "band_gap_eV": 0.0, "magnetic_order_without_4f_moments": "none"}, "notes_on_the_results": {"notes": ["The bands touch, cross or nearly do, so any gap is under 0.05 eV.", "The band edges aren't followed once the gap has closed, so how far the bands overlap or have crossed is unknown.", "The remaining notes are on the crystal's structure and ground state.", "Learned potentials relaxed some other structures of this formula and put them higher, and DFT didn't calculate them, so one may still be lower.", "The ground state's bands, in r²SCAN, touch or overlap only slightly, and that functional can close a real gap."]}, "run_times": {"this_property": ["Our DFT code, HSE06 single point with band energies (12 atoms, 72 k-points, bands at 7 k-points): 6.0 min on 16 vCPUs (AMD EPYC)."]}}